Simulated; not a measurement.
{"formula": "La2Pd2Bi", "space_group": "P4/mbm", "property": "optical response and colour of a metal", "method": {"name": "r²SCAN+rVV10", "program": "dft", "known_error": "In our tests on 21 metals, its reflectance near 633 nm missed the measured one by 4 percentage points in the median, but by 19 to 28 in copper, TiN and AuAl₂, and in an earlier test by 38 in VN."}, "notes": ["The spectrum is that of independent particles, without local fields or spin–orbit coupling. The free electrons' damping isn't calculated, but taken as 0.1 eV. The transitions between bands are smeared by 0.1 eV, and their lifetimes, which would smooth peaks and dips, are left out.", "A reflectance is a flat surface's at normal incidence, and the colour is that of its mirror reflection in daylight. They and ε are means over polarisations. The film is free-standing and has that mean ε, and the sunlight is AM1.5G. The sphere is far smaller than the wavelength, and a value for a range is a mean over photon energy. The dip is the lowest clear local minimum from 390 to 750 nm, and its place is only rough.", "r²SCAN+rVV10 misplaces the f levels of La, so the transitions from or to them are unreliable.", "The lowest plasmon is taken as the first energy at which ε₁ rises through zero with an ε₂ under 2, or under 5 if that zero is sharp. The strongest peak of energy loss can lie far higher. Over 8 eV ε₁ often grazes zero, so the plasmon can be many eV wide, and another zero could have counted. Its energy hasn't been tested against measurement."], "structure": {"cell": {"a": 7.814, "c": 4.105}, "sites": [["La", "4g", 0.1805, 0.6805, 0], ["Pd", "4h", 0.377, 0.877, 0.5], ["Bi", "2b", 0, 0, 0.5]], "relaxed_in": "r²SCAN+rVV10", "starting_structure": "a calculated one from the Alexandria database"}, "values": {"unscreened_plasma_energy_of_free_electrons_eV": 3.3, "least_unscreened_plasma_energy_over_polarisations_eV": 3.0, "polarisation_of_plasmon_and_onset": "across c", "lowest_plasmon_eV": 10.89, "interband_onset_eV": null, "reflectance_percent": {"450 nm": 47, "550 nm": 45, "633 nm": 49, "650 nm": 49}, "permittivity_at_633_nm": {"ε1": 1.7, "ε2": 16}, "dip_in_reflectance": {"wavelength_nm": 490, "reflectance_percent": 42}, "interband_ε2": {"0.5 eV": 38, "0.75 eV": 24, "1 eV": 30, "1.25 eV": 28, "1.5 eV": 22, "2 eV": 15, "3 eV": 15, "5 eV": 7.5}, "colour_CIELAB": {"L*": 73, "a*": 4, "b*": 0, "C*": 4}, "sunlight_absorbed_by_an_opaque_piece_percent": 48, "daylight_through_a_10_nm_film_percent": 31, "width_of_hyperbolic_range_eV": 0.0, "absorption_of_a_small_sphere_in_water_um2_per_um3": {"400 to 700 nm": 14, "700 to 1350 nm": 5.7}, "mean_interband_ε2_from_800_to_2500_nm": 28}, "ground_state": {"method": "r²SCAN+rVV10", "program": "dft", "energy_above_hull_meV_per_atom": 61, "magnetic_order": "none"}, "notes_on_the_results": {"notes": ["The free electrons' plasma energy is 3.30 eV (3.4 across c and 3.0 along c). The plasmon is given for light polarised across c, where the crystal conducts best. That polarisation's ε₁ first rises through zero at 0.83 eV, but with an ε₂ of 30 that is too damped to count as a plasmon. The lowest zero that is sharp, or has little loss, is the plasmon at 10.89 eV.", "Up to 8 eV, the mean ε₂ of the transitions between bands has a local peak of 16 at 2.8 eV. For light polarised across c, the ε₂ of the transitions between bands is already over 1 at 0.3 eV, the lowest energy that is looked at, so no onset is given. A clear window, in which it stays under 1 just above the plasmon, is looked for only where the plasmon lies under 5 eV.", "At 633 nm, by axis, ε is −1.2 + 17i across c and 7.5 + 13i along c. Depending on the polarisation, it reflects 52% across c and 42% along c, a contrast of 10 points.", "The absorption of a small sphere of it in water has no strong, clear peak between 0.5 and 5 eV, but rises to 69 μm² per μm³ by 5 eV. The sphere's plasmon needs ε₁ near −3.5 and a small ε₂.", "From 1.36 eV to 2.08 eV, ε₁ is negative for one polarisation and positive for another, and that is the widest of several such stretches. But to count as hyperbolic it has to be larger in size than ε₂ in both, and no such range is 0.05 eV wide. Within that stretch it comes nearest at 1.53 eV, where ε is −3.5 + 23i across c and 2.6 + 15i along c."]}, "run_times": {"this_property": ["r²SCAN+rVV10 single point with independent-particle optics (10 atoms, 224 k-points, 112-point k-mesh for the optics, 213 bands, k·p interpolation between the k-points): 2.5 min on 4 vCPUs (AMD EPYC)."]}}